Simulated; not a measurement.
{"formula": "La5Fe3Ga2", "space_group": "I2_13", "property": "orbital make-up of the electronic states", "method": {"name": "r²SCAN, with Löwdin's projections of the states", "program": "our DFT code", "known_error": "In our tests on 61 crystals, our DFT code and VASP agreed within 0.05 eV on a centre and 1 point on a share nine times in ten, but another choice of orbitals often changes a share by 10 to 60% of itself, and typically moves a centre by 0.1 eV, or by 0.3 for an early metal's d and 0.7 for a metal's p."}, "notes": ["Our DFT code projects the states on free atoms' orbitals, made orthogonal by Löwdin's method, and our own script averages over energy, so counts and shares are approximate.", "A shell's centre is the mean energy of the middle 80% of its filled states, over all its element's atoms, and its marks are the means around their 10% and 90% points. Its count includes its share of the bonds, so a formally empty shell has one too.", "Energies are from the Fermi level, and states are counted down to −12 eV, or −17 for La 5d, Ga 4s and Ga 4p. A shell may have gaps between its marks, so its centre is a mean and needn't be a level. Weight in a distant band can pull a mark far out, and the centre too.", "Densities of states are of both spins, and are converged to about 5%, except beside narrow peaks and in dips. Those at the Fermi level are averaged over about 0.1 eV, so beside a steep edge they take in its tail.", "The rest of the states lies in shells that aren't named, such as most elements' outer s, or in no orbital, as between the atoms. Most metals' empty p shells aren't projected on, so their neighbours' counts and shares take in part of that weight.", "The d shell of La is wide enough to take in part of the neighbours' states, so its weight in the filled states and at the Fermi level can be too high.", "The f shell of La is empty in the free atom, so its count is mixed in from other states, and its weight in the filled states and at the Fermi level depends much on the projection.", "The remaining notes are on the crystal's structure and ground state.", "r²SCAN puts the magnetic metals Cr, Fe and Co too low in energy beside many of their compounds, so one that has been made can seem unstable, most of all where that element is among its competing phases.", "r²SCAN can give a metal moments that are too large, or that the real one lacks, and can choose the wrong order."], "caution": "The crystal's structure or ground state is in some doubt; see the notes after the results.", "values": {"filled_shells": {"La 5d": {"electrons_per_atom": 2.4, "centre_eV": -1.63, "lower_mark_eV": -4.2, "upper_mark_eV": -0.4}, "La 4f": {"electrons_per_atom": 0.2, "centre_eV": -1.11, "lower_mark_eV": -2.8, "upper_mark_eV": -0.2}, "Fe 3d": {"electrons_per_atom": 6.8, "centre_eV": -2.09, "lower_mark_eV": -3.1, "upper_mark_eV": -0.5}, "Ga 4s": {"electrons_per_atom": 1.2, "centre_eV": -6.38, "lower_mark_eV": -7.0, "upper_mark_eV": -3.8}, "Ga 4p": {"electrons_per_atom": 2.3, "centre_eV": -1.93, "lower_mark_eV": -3.5, "upper_mark_eV": -0.5}}, "states_at_the_fermi_level_per_eV_per_atom": 0.75, "mean_states_per_eV_per_atom_in_ranges_from_the_fermi_level": {"−1.5 to 0 eV": 1.12, "−0.3 to 0 eV": 0.83, "0 to 0.3 eV": 0.85, "0 to 1.5 eV": 0.99}, "shares_at_the_fermi_level_percent": {"La 5d": 40, "Fe 3d": 32, "Ga 4p": 11, "La 4f": 6, "Ga 4s": 1, "the rest": 11}, "states_at_the_fermi_level_per_eV_per_atom_of_its_element": {"La 5d": 0.61, "La 4f": 0.084, "Fe 3d": 0.8, "Ga 4s": 0.019, "Ga 4p": 0.4}}, "structure": {"cell": {"a": 9.911}, "sites": [["La", "8a", 0.1052, 0.1052, 0.1052], ["La", "12b", 0.4406, 0, 0.25], ["Fe", "12b", 0.8578, 0, 0.25], ["Ga", "8a", 0.2939, 0.2939, 0.2939]], "relaxed_in": "r²SCAN", "starting_structure": "a guess, made by putting other elements into a known structure and scaling its cell"}, "ground_state": {"method": "r²SCAN", "program": "our DFT code", "energy_above_hull_meV_per_atom": 236, "magnetic_order": "antiferromagnetic"}, "notes_on_the_results": {"notes": ["Within 1.5 eV of the Fermi level the density of states, per eV and atom and averaged over about 0.1 eV, is highest (1.33) at −0.85 eV. Within 1.5 eV of the Fermi level it is lowest (0.74) at −0.05 eV.", "The remaining notes are on the crystal's structure and ground state.", "A non-collinear magnetic order, of which none was calculated, is likely to be lower.", "In its magnetic order, a distortion strains the crystal by up to 0.8% and shifts atoms by up to 0.04 Å, which is averaged out in the structure that is given."]}, "run_times": {"this_property": ["Our DFT code, r²SCAN single point with density of states (40 atoms, 4×4×4 k-mesh, 7×7×7 k-mesh for the density of states, spin-polarised): 68 min on 16 vCPUs (Intel Xeon)."]}}